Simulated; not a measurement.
{"formula": "BaCeCuS3", "space_group": "Cmcm", "property": "effective masses", "method": {"name": "r²SCAN+rVV10 without spin–orbit coupling or phonons, as the bare bands' conductivity masses, averaged over each edge's carriers at 300 K", "program": "The DFT code and BoltzTraP2 26.3.1", "known_error": "We have no test on magnets or on bands as narrow as its holes', whose masses depend strongly on the functional, and whose real carriers often hop as small polarons."}, "notes": ["A carrier's mass is the harmonic mean over directions.", "The distance to the next band is the least at one k-point, among the states within 0.1 eV of the edge.", "The masses are averaged over magnetic domains.", "The moments are held in their order, which a real crystal may have lost at 300 K. Another order, even of nearly the same energy, can halve or double a heavy mass.", "Values are capped at 50 mₑ. A heavier mass is only rough, and the interpolation's noise can make it far too light.", "The remaining notes are on the crystal's structure and ground state.", "r²SCAN leaves the 4f electron of trivalent Ce at the Fermi level, which can make an insulator a metal. A partly filled 4f shell has several states in r²SCAN, and a calculation can end in one that is up to 0.1 eV per atom above the lowest.", "Beside the open 4f shell of trivalent Ce, Eu or Yb, the gap in r²SCAN+rVV10 usually opens at the 4f levels, and was 4 to 8 times too narrow in our tests on five oxides.", "r²SCAN+rVV10 can choose the wrong magnetic order, or give one to a crystal that really has none."], "caution": "Some of these results are doubtful; see the notes after them.", "structure": {"cell": {"a": 4.105, "b": 13.39, "c": 10.625}, "sites": [["Ba", "4c", 0, 0.2563, 0.25], ["Ce", "4a", 0, 0, 0], ["Cu", "4c", 0, 0.5329, 0.25], ["S", "4c", 0, 0.9344, 0.25], ["S", "8f", 0, 0.3642, 0.5732]], "relaxed_in": "r²SCAN+rVV10", "starting_structure": "a calculated one from the Open Quantum Materials Database"}, "values": {"electron_mass_mₑ": 0.68, "electron_masses_by_direction_mₑ": {"along a": 0.45, "along b": 0.8, "along c": 1.1}, "electron_density_of_states_mass_mₑ": 0.72, "effective_density_of_conduction_states_at_300_K_per_cm3": 1.5e+19, "distance_to_the_next_conduction_band_of_its_spin_eV": 0.45, "hole_mass_mₑ": "over 50", "hole_masses_by_direction_mₑ": {"along a": "over 50", "along c": "over 50", "along b": "over 50"}, "hole_density_of_states_mass_mₑ": 30, "effective_density_of_valence_states_at_300_K_per_cm3": 4.1e+21, "distance_to_the_next_valence_band_of_its_spin_eV": 0.0}, "ground_state": {"method": "r²SCAN+rVV10", "program": "dft", "energy_above_hull_meV_per_atom": 0, "magnetic_order": "antiferromagnetic", "kind_of_order_is_decided_in_this_method": false}, "notes_on_the_results": {"notes": ["Holes: 98 mₑ along a, 210 along c and 260 along b, with a harmonic mean of 160. Their density-of-states mass, with all bands and valleys, is 30.0 mₑ. At the edge's own wavevector, the next band of its spin lies 0.03 eV lower. Among the states within 0.1 eV of the edge, that vertical distance falls to zero.", "The gap of these bands, 0.22 eV, is well under HSE06's, 2.23, so their edges may be other states than the real ones, or have other shapes.", "The conduction band may be cerium's 4f, which r²SCAN misplaces.", "The magnetic cell is twice as large as the crystal's primitive cell. That folds the bands, so the next band can be the same one, brought from another wavevector.", "The remaining notes are on the crystal's structure and ground state.", "The magnetic order is undecided, since the lowest states are too close to rank with confidence.", "The gap depends on the order: in r²SCAN+rVV10 and on the same k-points, another state, with a net moment of 1.0 μB per formula unit, has a gap that is 0.08 eV narrower."]}, "run_times": {"this_property": ["r²SCAN+rVV10 single point with band energies, 7 runs (24 atoms, 72 k-points, spin-polarised): from 69 s (bands at 28 k-points) to 7.8 min (bands at 320 k-points) on 16 vCPUs, summing to 27 min.", "BoltzTraP2, band interpolation and Boltzmann transport (24 atoms, 8 bands, 353 irreducible k-points): 8 s on 4 vCPUs (Intel Xeon).", "Together these used 7.2 vCPU-hours."]}}